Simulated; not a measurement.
{"formula": "V6PtGa", "space_group": "Pm-3", "property": "surface energy and work function", "of": {"face": "(1 1 1)", "termination": "half a plane of Ga, with 3 V at 0.68 Å beneath it as cut"}, "method": {"name": "r²SCAN on a slab", "program": "dft"}, "notes": ["The cut leaves half of one plane on each side, and a face that ends in a whole plane can have very different values.", "The cut breaks 37.8 V–V (2.37 to 2.92 Å), 15.1 V–Ga (2.67 to 2.68 Å) and 15.1 V–Pt (2.67 Å) bonds per nm², for the two new faces together.", "The slab is bare and stoichiometric. A learned potential (PET-OMat) chose its cut and starting positions, from which r²SCAN relaxed it.", "The values leave out spin–orbit coupling."], "caution": "Some of these results are doubtful; see the notes after them.", "structure": {"cell": {"a": 4.781}, "sites": [["V", "6f", 0.2484, 0, 0.5], ["Pt", "1a", 0, 0, 0], ["Ga", "1b", 0.5, 0.5, 0.5]], "relaxed_in": "r²SCAN", "starting_structure": "a calculated one from the Open Quantum Materials Database", "slab": {"atoms": 64, "thickness_A": 11.0, "surface_cell": {"a": 6.77, "b": 11.72, "gamma": 90.0}}}, "values": {"surface_energy_J_per_m2": null, "work_function_eV": null}, "ground_state": {"method": "r²SCAN", "program": "dft", "energy_above_hull_meV_per_atom": 9, "magnetic_order": "antiferromagnetic", "kind_of_order_is_decided_in_this_method": false}, "notes_on_the_results": {"notes": ["The slab, or the cell that it's set against, may not have kept the crystal's state of spins and orbitals. So its figures are unreliable, and none is given as a value.", "The remaining notes are on the crystal's structure and ground state.", "The magnetic order is undecided, since the lowest states are too close to rank with confidence. DFT often gives a metal weak moments that the real one lacks, so this one's may not be real.", "In its magnetic order, a distortion strains the crystal by up to 0.2%, which is averaged out in the structure that is given."], "on_the_method": {"known_error": "None applies, since it gives no value."}}, "run_times": {"this_property": ["The learned potential PET-OMat, first guess at the structure, which DFT may not use (8 atoms): 18 s on 4 vCPUs (Intel Xeon).", "The learned potential PET-OMat, screening and relaxations of candidate slabs, 3 runs (at most 96 atoms): from 53 s (1 face) to 2.2 min (9 faces) on 16 vCPUs, summing to 4.1 min.", "r²SCAN relaxation in a fixed cell, 6 runs (spin-polarised, cell with vacuum): from 9.1 min (24 atoms, 64 k-points, 7 steps) to 71 min (64 atoms, 24 k-points, 11 steps) on 16 vCPUs, summing to 2.4 h.", "r²SCAN single point, 12 runs (spin-polarised): from 25 s (8 atoms, 1,536 k-points) to 22 min (64 atoms, 40 k-points, cell with vacuum) on 16 vCPUs, summing to 95 min.", "Together these used 64 vCPU-hours.", "These runs were for 6 cuts of its faces together."]}}